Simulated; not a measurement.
{"formula": "Na2TiOS2", "space_group": "P2_1/c", "property": "Seebeck coefficient against doping and temperature", "of": {"carriers": "holes"}, "method": {"name": "Boltzmann equation at a constant relaxation time, on HSE06's bands with spin–orbit coupling, as our own script fitted them to its levels and r²SCAN's", "program": "The DFT code and BoltzTraP2 26.3.1", "known_error": "In our only tests with gaps over 1 eV in r²SCAN, on three oxides and TiCoSb, whose gaps reach 2.2 eV, it fell short of all 14 measured coefficients, typically by a third. Our checks add no k-points between the lines that a note describes, so a value can occasionally be off by several times what they show, above all where many bands cross near an edge, as in a supercell."}, "notes": ["Each mass is that of one parabolic band with as many holes and the same conductivity or Seebeck coefficient.", "The values without an axis are for grains of all orientations side by side. In so low a symmetry the axes are the conductivity's principal ones, which are found anew at each doping and temperature.", "While one sign of carrier conducts, the coefficient depends on how the relaxation time changes with energy, and not on its length. The second set of values has scattering in proportion to the density of states, which in doped crystals missed measurements by more, nearly always falling short, and sometimes had the wrong sign.", "Doping only moves the Fermi level in the static crystal's bands, which is crude at 10²¹ per cm³. Phonon drag and polarons are left out, and whether the crystal can be so doped or so heated isn't calculated.", "The remaining notes are on the crystal's structure and ground state.", "The gap in r²SCAN is typically 20 to 30% too narrow, by our tests."], "caution": "Some of these results are doubtful; see the notes after them.", "values": {"net_doping_per_cm3": [1e+18, 1e+19, 1e+20, 1e+21], "seebeck_coefficient_microvolt_per_K": {"300 K": [680, 482, 291, 124], "600 K": [778, 580, 382, 192], "900 K": [824, 625, 427, 232]}, "seebeck_coefficient_with_scattering_by_density_of_states_microvolt_per_K": {"300 K": [574, 376, 186, 41], "600 K": [698, 500, 304, 125], "900 K": [767, 569, 372, 184]}, "seebeck_coefficient_by_axis_microvolt_per_K": {"best conducting": {"300 K": [691, 493, 301, 130], "600 K": [782, 584, 386, 195], "900 K": [823, 624, 426, 230]}, "second": {"300 K": [682, 485, 292, 121], "600 K": [775, 577, 379, 187], "900 K": [822, 623, 425, 230]}, "third": {"300 K": [663, 465, null, null], "600 K": [null, null, null, null], "900 K": [null, null, null, null]}}, "conductivity_over_relaxation_time_1e18_per_ohm_m_s": {"300 K": [0.0079, 0.079, 0.76, 5.8], "600 K": [0.0045, 0.045, 0.44, 3.9], "900 K": [0.0032, 0.032, 0.32, 3.0]}, "conductivity_over_relaxation_time_by_axis_1e18_per_ohm_m_s": {"best conducting": {"300 K": [0.0096, 0.096, 0.93, 7.5], "600 K": [0.0058, 0.058, 0.57, 5.1], "900 K": [0.0042, 0.042, 0.42, 3.9]}, "second": {"300 K": [0.0071, 0.071, 0.69, 5.3], "600 K": [0.0041, 0.041, 0.4, 3.4], "900 K": [0.0029, 0.029, 0.29, 2.6]}, "third": {"300 K": [0.007, 0.069, null, null], "600 K": [null, null, null, null], "900 K": [null, null, null, null]}}, "fermi_level_below_the_valence_band_top_eV": {"300 K": [-0.13, -0.07, -0.01, 0.06], "600 K": [-0.35, -0.23, -0.11, 0.02], "900 K": [-0.59, -0.41, -0.23, -0.04]}, "conductivity_mass_in_electron_masses": {"300 K": [3.6, 3.6, 3.7, 4.9], "600 K": [6.3, 6.3, 6.4, 7.3], "900 K": [8.7, 8.7, 8.8, 9.5]}, "seebeck_mass_in_electron_masses": {"300 K": [4.2, 4.3, 4.4, 4.7], "600 K": [4.5, 4.5, 4.5, 4.5], "900 K": [4.3, 4.3, 4.3, 4.2]}, "highest_power_factor_over_relaxation_time_1e10_W_per_m_K2_s": {"300 K": 9.7, "600 K": 14, "900 K": 16}, "doping_at_that_power_factor_per_cm3": {"300 K": 5e+20, "600 K": 1e+21, "900 K": 1e+21}, "seebeck_coefficient_at_that_power_factor_microvolt_per_K": {"300 K": 166, "600 K": 192, "900 K": 232}, "gap_of_these_bands_eV": 3.65}, "structure": {"cell": {"a": 6.862, "b": 13.588, "c": 5.739, "beta": 113.26}, "sites": [["Na", "4e", 0.1041, 0.1384, 0.0448], ["Na", "4e", 0.2866, 0.5573, 0.1483], ["Ti", "4e", 0.4776, 0.1835, 0.6592], ["O", "4e", 0.4819, 0.7074, 0.1366], ["S", "4e", 0.1372, 0.1434, 0.5574], ["S", "4e", 0.3088, 0.5583, 0.6486]], "relaxed_in": "r²SCAN", "starting_structure": "a calculated one from the Materials Project"}, "ground_state": {"method": "r²SCAN", "program": "dft", "energy_above_hull_meV_per_atom": 0, "magnetic_order": "none"}, "notes_on_the_results": {"notes": ["The bands are r²SCAN's, corrected by a fit to HSE06's own levels at 36 k-points. Near the edges the fit misses a point that is left out of it by about 4 meV, on average.", "The bands have a gap of 3.65 eV, against a gap of 2.83 eV in r²SCAN with spin–orbit coupling.", "The sums count the calculated bands' states within 1.2 eV of the band edges, with BoltzTraP2's limit on the Fermi function's argument (fd._FD_XMAX) set to 60. For the second set, our script finds the mean squared velocity at each energy in bins of 0.005 meV, on up to eight randomly shifted k-meshes.", "BoltzTraP2 interpolated the bands from 540 k-points that symmetry leaves distinct, and misses further points near the edges by about 2 meV. The crystal's lattice planes lie up to 13.6 Å apart, so each k-point near a band edge was put on a line of 16 across the zone, at right angles to those planes. As a check, the sums were repeated with lines of half as many, and with a Fourier series that is smoother from one line to the next, each time with other random shifts. That changes the given tables of Seebeck coefficients and conductivities by 5% or less, with a coefficient's size taken as at least 86 μV/K and at most 500. Any that it changes by over 5%, or doesn't give, is null, as is an axis's coefficient wherever its conductivity is. So is any mass or power factor that rests on one, or itself changes by over 10%, or whose best doping isn't settled.", "The highest power factor is sought among the dopings of 10¹⁷ to 10²¹ per cm³ that give the coefficient the carriers' own sign, and leave the Fermi level within 0.5 eV of the gap. At 600 and 900 K it is still rising at one of those limits."]}, "run_times": {"this_property": ["r²SCAN+SOC single point with band energies, 4 runs (24 atoms, 24 k-points): from 25 s (bands at 6 k-points) to 58 s (bands at 72 k-points) on 16 vCPUs, summing to 2.7 min.", "Gaussian-process model of a hybrid's correction to the bands, 3 runs: 1 to 3 s each on 4 vCPUs (AMD EPYC), summing to 6 s.", "HSE06+SOC single point with band energies, 4 runs (24 atoms, 10 k-points, light settings): from 2.3 min (bands at 6 k-points) to 2.8 min (bands at 9 k-points) on 32 vCPUs (Intel Xeon), summing to 10 min.", "r²SCAN+SOC single point with band energies, 6 runs (24 atoms, 24 k-points): from 69 s to 2.5 min (both of those: bands at 74 k-points) on 16 vCPUs (Intel Xeon), summing to 12 min.", "BoltzTraP2, band interpolation and Boltzmann transport, 3 runs (24 atoms, 26 bands): from 35 s (300 irreducible k-points) to 89 s (540 irreducible k-points) on 4 vCPUs (AMD EPYC), summing to 2.7 min.", "Together these used 9.7 vCPU-hours."]}}